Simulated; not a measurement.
{"formula": "MgCdS2", "space_group": "C2/m", "property": "effective masses", "method": {"name": "r²SCAN without spin–orbit coupling or phonons, as the bare bands' conductivity masses, averaged over each edge's carriers at 300 K", "program": "The DFT code and BoltzTraP2 26.3.1", "known_error": "In our tests against HSE06 with spin–orbit coupling, r²SCAN's mean masses were 8% off for the electrons of 12 semiconductors and 13% off for the holes of nine, which were mostly too light."}, "notes": ["A carrier's mass is the harmonic mean over directions.", "The distance to the next band is the least at one k-point, among the states within 0.1 eV of the edge.", "Coordinates of k are in the reciprocal axes of the conventional cell.", "The remaining notes are on the crystal's structure and ground state.", "The gap in r²SCAN is typically 20 to 30% too narrow, by our tests."], "caution": "The crystal's structure or ground state is in some doubt; see the notes after the results.", "structure": {"cell": {"a": 12.523, "b": 3.773, "c": 6.55, "beta": 100.03}, "sites": [["Mg", "4i", 0.1222, 0, 0.3748], ["Cd", "4i", 0.3718, 0, 0.1247], ["S", "2a", 0, 0, 0], ["S", "2d", 0, 0.5, 0.5], ["S", "4i", 0.254, 0, 0.7371]], "relaxed_in": "r²SCAN", "starting_structure": "a calculated one from the Alexandria database"}, "values": {"electron_mass_mₑ": 0.32, "electron_masses_by_direction_mₑ": {"at 2° from the normal to the ab plane": 0.24, "along b": 0.32, "at 2° from a": 0.46}, "electron_density_of_states_mass_mₑ": 0.52, "effective_density_of_conduction_states_at_300_K_per_cm3": 9.5e+18, "conduction_bottom_at": "zone-boundary point k = (0.5, 0.5, −0.5)", "distance_to_the_next_conduction_band_eV": 1.8, "hole_mass_mₑ": 0.57, "hole_masses_by_direction_mₑ": {"along b": 0.27, "at 11° from a": 0.83, "at 11° from the normal to the ab plane": 2.7}, "hole_density_of_states_mass_mₑ": 0.92, "effective_density_of_valence_states_at_300_K_per_cm3": 2.2e+19, "valence_top_at": "zone-boundary point k = (1, 0, −0.5)", "distance_to_the_next_valence_band_eV": 0.27}, "ground_state": {"method": "r²SCAN", "program": "dft", "energy_above_hull_meV_per_atom": 61, "magnetic_order": "none"}, "notes_on_the_results": {"notes": ["The remaining notes are on the crystal's structure and ground state.", "Another structure of this formula, one built by analogy in space group P-4m2, lies 43 meV per atom below the crystal."]}, "run_times": {"this_property": ["r²SCAN single point with band energies (8 atoms, 72 k-points, bands at 113 k-points): 7 s on 4 vCPUs (Intel Xeon).", "r²SCAN single point with band energies, 4 runs (8 atoms, 72 k-points): from 5 s (bands at 257 k-points) to 26 s (bands at 288 k-points) on 16 vCPUs, summing to 50 s.", "BoltzTraP2, band interpolation and Boltzmann transport (8 atoms, 3 bands, 618 irreducible k-points): 10 s on 4 vCPUs (AMD EPYC).", "Together these used 14 vCPU-minutes."]}}